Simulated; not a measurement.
{"formula": "SrRuF6", "space_group": "P-1", "property": "band gap", "method": {"name": "HSE06, without phonons or spin–orbit coupling", "program": "dft", "known_error": "In our one test on a magnet of a 4d or 5d metal HSE06's gap was about 2 eV wider than the measured one, and in 44 magnetic insulators of 3d metals it missed by 0.7 eV on average."}, "notes": ["The least direct gap is taken within one spin.", "Coordinates of k are in the reciprocal axes of the conventional cell.", "The remaining notes are on the crystal's structure and ground state.", "r²SCAN can choose the wrong magnetic order, or give one to a crystal that really has none."], "caution": "The crystal's structure or ground state is in some doubt; see the notes after the results.", "structure": {"cell": {"a": 4.637, "b": 4.672, "c": 4.894, "alpha": 97.51, "beta": 97.85, "gamma": 98.33}, "sites": [["Sr", "1a", 0, 0, 0], ["Ru", "1h", 0.5, 0.5, 0.5], ["F", "2i", 0.1634, 0.2628, 0.573], ["F", "2i", 0.2541, 0.5612, 0.1649], ["F", "2i", 0.4369, 0.8401, 0.7456]], "relaxed_in": "r²SCAN", "starting_structure": "a calculated one from the Open Quantum Materials Database"}, "values": {"band_gap_eV": 2.44, "gap_type": "indirect", "valence_top_at": "zone-boundary point k = (0.5, 0, 0)", "conduction_bottom_at": "zone-boundary point k = (0.5, −0.5, 0)", "least_direct_gap_eV": 2.54, "least_direct_gap_at": "zone-boundary point k = (0.5, −0.5, 0)"}, "ground_state": {"method": "r²SCAN", "program": "dft", "energy_above_hull_meV_per_atom": 0, "band_gap_eV": 0.58, "magnetic_order": "ferromagnetic", "kind_of_order_is_decided_in_this_method": false}, "notes_on_the_results": {"notes": ["Both edges belong to the minority spin.", "The remaining notes are on the crystal's structure and ground state.", "The crystal's relaxation began in space group R-3 with 8 atoms in the primitive cell, and didn't keep that symmetry.", "The magnetic order is undecided, since the lowest states are too close to rank with confidence.", "The ground state leaves out spin–orbit coupling, which is strong on Ru, and can change or remove the moments, and with them the order and any gap."]}, "run_times": {"this_property": ["HSE06 single point with band energies (8 atoms, 75 k-points, bands at 7 k-points, spin-polarised): 23 s on 16 vCPUs (AMD EPYC)."]}}